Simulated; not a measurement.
{"series": "the reactions of one O vacancy (at O65, a vacancy of O) in a stack of amorphous HfO₂ on amorphous InGa₃Zn₂O₈, by the reagent", "what_changes": "the reagent", "about": "These values are gathered from the members' own records, and the series may have further members that aren't given here. A pair of members is compared in the methods that have both. The methods disagree on it if two put it in opposite orders, each by more than any stated margin, and it's otherwise too close to tell if one is within that margin. Signs are counted likewise. A percentage is null where the mean size is within the margin. Agreement between methods doesn't show that they're right.", "quantities": [{"quantity": "the barrier from the start, in eV", "methods_and_checks": [{"for": ["H that leaves", "a proton that strips its H"], "about": "Plane-wave PAW DFT, with waves that fade out about a cutoff of 510 eV and end at 561, the one k-point (¼, ¼, ¼) and 0.01 eV of Gaussian smearing. A learned potential proposed each route, and r²SCAN and HSE06 each relaxed its ends and its elastic band, unless a member's note says otherwise. The other hybrids are single points on HSE06's path, and the other functionals on r²SCAN's. Each member has its own lowest route, so the partner atoms can differ, as well as what the series changes. A route has a start and an end. Each is this route's own local minimum, with the reactants or the products side by side, and their lowest form can lie well under it. Against 10 measured activation energies of H₂'s reaction with dangling bonds and of the H's loss, with zero-point terms, HSE06 was 0.35 eV off on average (16% of their size). That missed our marks, but beat predicting no change between like cases. The others' mean misses were: HISS 0.36 eV (17%), r²SCAN 0.39 eV (18%). At the Si and Ge of a channel, its barriers counted from H₂ in the gas were on average 0.33 eV too low (21%), and its energies to free an H atom 0.48 eV too high (18%). Some of the measured barriers count from H₂ dissolved in the oxide, which could move that first error by 0.1 eV (6%) either way. Those are all in Si, SiGe, SiC or SiO₂, and no other material's, passivant's or step's energy was checked."}, {"for": ["H₂"], "about": "Plane-wave PAW DFT, with waves that fade out about a cutoff of 510 eV and end at 561, the one k-point (¼, ¼, ¼) and 0.01 eV of Gaussian smearing. A learned potential proposed each route, and r²SCAN and HSE06 each relaxed its ends and its elastic band, unless a member's note says otherwise. The other hybrids are single points on HSE06's path, and the other functionals on r²SCAN's. Each member has its own lowest route, so the partner atoms can differ, as well as what the series changes. A route has a start and an end. Each is this route's own local minimum, with the reactants or the products side by side, and their lowest form can lie well under it. A site alone was relaxed once from the clean stack's structure, with no search for lower forms. Against 10 measured activation energies of H₂'s reaction with dangling bonds and of the H's loss, with zero-point terms, HSE06 was 0.35 eV off on average (16% of their size). That missed our marks, but beat predicting no change between like cases. The others' mean misses were: HISS 0.36 eV (17%), r²SCAN 0.39 eV (18%). At the Si and Ge of a channel, its barriers counted from H₂ in the gas were on average 0.33 eV too low (21%), and its energies to free an H atom 0.48 eV too high (18%). Some of the measured barriers count from H₂ dissolved in the oxide, which could move that first error by 0.1 eV (6%) either way. Those are all in Si, SiGe, SiC or SiO₂, and no other material's, passivant's or step's energy was checked."}], "members": [{"member": "H that leaves", "note": "The step is H in the O vacancy → the vacancy + H on a nearby anion, in a cell of charge +1. In r²SCAN another route's end, with the products placed otherwise, lies 0.33 eV under this one's, so the barrier from there is that much higher. The two paths differ in whether Ga14–O115, Ga19–O121 and Ga14–O121 change, so some of the functionals' spread may come from that.", "HSE06": 1.13, "HISS": 1.36, "r²SCAN": 1.07}, {"member": "H₂", "note": "The step is the O vacancy + H₂ → 2 H on its cations. In HSE06 and r²SCAN the program warned that an end may lie above its minimum, which would make the barrier from it too low. In HSE06 the path dips at least 0.08 eV under its start on that side of the top, so the barrier from that dip is higher. The two paths differ in whether Ga19–O121 and Zn52–O124 change, so some of the functionals' spread may come from that.", "HSE06": 0.71, "HISS": 0.89, "r²SCAN": 0.59, "r²SCAN+rVV10": 0.59, "RPBE": 0.54}, {"member": "a proton that strips its H", "note": "The step is H in the O vacancy + H on a nearby anion → the vacancy + H₂, in a cell of charge +2. In HSE06 and r²SCAN the end's H₂ is stretched, so it is bound to the site and not free. In HSE06 and r²SCAN the program warned that the band's barrier is doubtful. In HSE06 the end lies under 0.03 eV below the top, and so is hardly a minimum. In HSE06 the top wasn't confirmed as a saddle point of first order. In r²SCAN the end reacted as it relaxed, so it was relaxed again with Ga17–H261, Ga9–H261 and In25–H261 held apart, at about a learned potential's distance. It is no minimum, and energies that count from it depend on that distance. In r²SCAN no point of the path is higher than its end, which stands for the top.", "HSE06": 1.24, "HISS": 1.33, "r²SCAN": 1.16}], "agreement": {"margin": 0.05, "all methods": {"on_each_member's_sign": {"agree": 3, "disagree": 0}, "on_each_pair's_order": {"agree": 2, "disagree": 0, "too_close_to_tell": 1}}, "HISS against HSE06": {"on_each_member's_sign": {"agree": 3, "disagree": 0}, "on_each_pair's_order": {"agree": 2, "disagree": 0, "too_close_to_tell": 1}, "mean_difference": 0.167, "mean_absolute_difference_as_percent_of_the_mean_size": 16.2, "mean_absolute_difference_in_changes_between_members_as_percent_of_their_mean_size": 26.4}, "r²SCAN against HSE06": {"on_each_member's_sign": {"agree": 3, "disagree": 0}, "on_each_pair's_order": {"agree": 3, "disagree": 0}, "mean_difference": -0.0867, "mean_absolute_difference_as_percent_of_the_mean_size": 8.4, "mean_absolute_difference_in_changes_between_members_as_percent_of_their_mean_size": 11.3}}}, {"quantity": "the reverse barrier, in eV", "methods_and_checks": [{"for": ["H that leaves", "a proton that strips its H"], "about": "Plane-wave PAW DFT, with waves that fade out about a cutoff of 510 eV and end at 561, the one k-point (¼, ¼, ¼) and 0.01 eV of Gaussian smearing. A learned potential proposed each route, and r²SCAN and HSE06 each relaxed its ends and its elastic band, unless a member's note says otherwise. The other hybrids are single points on HSE06's path, and the other functionals on r²SCAN's. Each member has its own lowest route, so the partner atoms can differ, as well as what the series changes. A route has a start and an end. Each is this route's own local minimum, with the reactants or the products side by side, and their lowest form can lie well under it. Against 10 measured activation energies of H₂'s reaction with dangling bonds and of the H's loss, with zero-point terms, HSE06 was 0.35 eV off on average (16% of their size). That missed our marks, but beat predicting no change between like cases. The others' mean misses were: HISS 0.36 eV (17%), r²SCAN 0.39 eV (18%). At the Si and Ge of a channel, its barriers counted from H₂ in the gas were on average 0.33 eV too low (21%), and its energies to free an H atom 0.48 eV too high (18%). Some of the measured barriers count from H₂ dissolved in the oxide, which could move that first error by 0.1 eV (6%) either way. Those are all in Si, SiGe, SiC or SiO₂, and no other material's, passivant's or step's energy was checked."}, {"for": ["H₂"], "about": "Plane-wave PAW DFT, with waves that fade out about a cutoff of 510 eV and end at 561, the one k-point (¼, ¼, ¼) and 0.01 eV of Gaussian smearing. A learned potential proposed each route, and r²SCAN and HSE06 each relaxed its ends and its elastic band, unless a member's note says otherwise. The other hybrids are single points on HSE06's path, and the other functionals on r²SCAN's. Each member has its own lowest route, so the partner atoms can differ, as well as what the series changes. A route has a start and an end. Each is this route's own local minimum, with the reactants or the products side by side, and their lowest form can lie well under it. A site alone was relaxed once from the clean stack's structure, with no search for lower forms. Against 10 measured activation energies of H₂'s reaction with dangling bonds and of the H's loss, with zero-point terms, HSE06 was 0.35 eV off on average (16% of their size). That missed our marks, but beat predicting no change between like cases. The others' mean misses were: HISS 0.36 eV (17%), r²SCAN 0.39 eV (18%). At the Si and Ge of a channel, its barriers counted from H₂ in the gas were on average 0.33 eV too low (21%), and its energies to free an H atom 0.48 eV too high (18%). Some of the measured barriers count from H₂ dissolved in the oxide, which could move that first error by 0.1 eV (6%) either way. Those are all in Si, SiGe, SiC or SiO₂, and no other material's, passivant's or step's energy was checked."}], "members": [{"member": "H that leaves", "note": "The step is H in the O vacancy → the vacancy + H on a nearby anion, in a cell of charge +1. In r²SCAN another route's end, with the products placed otherwise, lies 0.33 eV under this one's, so the barrier from there is that much higher. The two paths differ in whether Ga14–O115, Ga19–O121 and Ga14–O121 change, so some of the functionals' spread may come from that.", "HSE06": 1.11, "HISS": 1.28, "r²SCAN": 0.96}, {"member": "H₂", "note": "The step is the O vacancy + H₂ → 2 H on its cations. In HSE06 and r²SCAN the program warned that an end may lie above its minimum, which would make the barrier from it too low. In HSE06 the path dips at least 0.08 eV under its start on that side of the top, so the barrier from that dip is higher. The two paths differ in whether Ga19–O121 and Zn52–O124 change, so some of the functionals' spread may come from that.", "HSE06": 1.29, "HISS": 1.65, "r²SCAN": 1.14, "r²SCAN+rVV10": 1.12, "RPBE": 0.65}, {"member": "a proton that strips its H", "note": "The step is H in the O vacancy + H on a nearby anion → the vacancy + H₂, in a cell of charge +2. In HSE06 and r²SCAN the end's H₂ is stretched, so it is bound to the site and not free. In HSE06 and r²SCAN the program warned that the band's barrier is doubtful. In HSE06 the end lies under 0.03 eV below the top, and so is hardly a minimum. In HSE06 the top wasn't confirmed as a saddle point of first order. In r²SCAN the end reacted as it relaxed, so it was relaxed again with Ga17–H261, Ga9–H261 and In25–H261 held apart, at about a learned potential's distance. It is no minimum, and energies that count from it depend on that distance. In r²SCAN no point of the path is higher than its end, which stands for the top.", "HSE06": 0.0, "HISS": 0.01, "r²SCAN": 0.0}], "agreement": {"margin": 0.05, "all methods": {"on_each_member's_sign": {"agree": 2, "disagree": 0, "too_close_to_tell": 1}, "on_each_pair's_order": {"agree": 3, "disagree": 0}}, "HISS against HSE06": {"on_each_member's_sign": {"agree": 2, "disagree": 0, "too_close_to_tell": 1}, "on_each_pair's_order": {"agree": 3, "disagree": 0}, "mean_difference": 0.18, "mean_absolute_difference_as_percent_of_the_mean_size": 22.5, "mean_absolute_difference_in_changes_between_members_as_percent_of_their_mean_size": 27.1}, "r²SCAN against HSE06": {"on_each_member's_sign": {"agree": 2, "disagree": 0, "too_close_to_tell": 1}, "on_each_pair's_order": {"agree": 3, "disagree": 0}, "mean_difference": -0.1, "mean_absolute_difference_as_percent_of_the_mean_size": 12.5, "mean_absolute_difference_in_changes_between_members_as_percent_of_their_mean_size": 11.6}}}, {"quantity": "the reaction energy, in eV", "methods_and_checks": [{"for": ["H that leaves", "a proton that strips its H"], "about": "Plane-wave PAW DFT, with waves that fade out about a cutoff of 510 eV and end at 561, the one k-point (¼, ¼, ¼) and 0.01 eV of Gaussian smearing. A learned potential proposed each route, and r²SCAN and HSE06 each relaxed its ends and its elastic band, unless a member's note says otherwise. The other hybrids are single points on HSE06's path, and the other functionals on r²SCAN's. Each member has its own lowest route, so the partner atoms can differ, as well as what the series changes. A route has a start and an end. Each is this route's own local minimum, with the reactants or the products side by side, and their lowest form can lie well under it. Against 10 measured activation energies of H₂'s reaction with dangling bonds and of the H's loss, with zero-point terms, HSE06 was 0.35 eV off on average (16% of their size). That missed our marks, but beat predicting no change between like cases. The others' mean misses were: HISS 0.36 eV (17%), r²SCAN 0.39 eV (18%). At the Si and Ge of a channel, its barriers counted from H₂ in the gas were on average 0.33 eV too low (21%), and its energies to free an H atom 0.48 eV too high (18%). Some of the measured barriers count from H₂ dissolved in the oxide, which could move that first error by 0.1 eV (6%) either way. Those are all in Si, SiGe, SiC or SiO₂, and no other material's, passivant's or step's energy was checked."}, {"for": ["H₂"], "about": "Plane-wave PAW DFT, with waves that fade out about a cutoff of 510 eV and end at 561, the one k-point (¼, ¼, ¼) and 0.01 eV of Gaussian smearing. A learned potential proposed each route, and r²SCAN and HSE06 each relaxed its ends and its elastic band, unless a member's note says otherwise. The other hybrids are single points on HSE06's path, and the other functionals on r²SCAN's. Each member has its own lowest route, so the partner atoms can differ, as well as what the series changes. A route has a start and an end. Each is this route's own local minimum, with the reactants or the products side by side, and their lowest form can lie well under it. A site alone was relaxed once from the clean stack's structure, with no search for lower forms. Against 10 measured activation energies of H₂'s reaction with dangling bonds and of the H's loss, with zero-point terms, HSE06 was 0.35 eV off on average (16% of their size). That missed our marks, but beat predicting no change between like cases. The others' mean misses were: HISS 0.36 eV (17%), r²SCAN 0.39 eV (18%). At the Si and Ge of a channel, its barriers counted from H₂ in the gas were on average 0.33 eV too low (21%), and its energies to free an H atom 0.48 eV too high (18%). Some of the measured barriers count from H₂ dissolved in the oxide, which could move that first error by 0.1 eV (6%) either way. Those are all in Si, SiGe, SiC or SiO₂, and no other material's, passivant's or step's energy was checked."}], "members": [{"member": "H that leaves", "note": "The step is H in the O vacancy → the vacancy + H on a nearby anion, in a cell of charge +1. In r²SCAN another route's end, with the products placed otherwise, lies 0.33 eV under this one's, so the barrier from there is that much higher. The two paths differ in whether Ga14–O115, Ga19–O121 and Ga14–O121 change, so some of the functionals' spread may come from that.", "HSE06": 0.02, "HISS": 0.08, "r²SCAN": 0.11}, {"member": "H₂", "note": "The step is the O vacancy + H₂ → 2 H on its cations. In HSE06 and r²SCAN the program warned that an end may lie above its minimum, which would make the barrier from it too low. In HSE06 the path dips at least 0.08 eV under its start on that side of the top, so the barrier from that dip is higher. The two paths differ in whether Ga19–O121 and Zn52–O124 change, so some of the functionals' spread may come from that.", "HSE06": -0.57, "HISS": -0.76, "r²SCAN": -0.55, "r²SCAN+rVV10": -0.53, "RPBE": -0.11}, {"member": "a proton that strips its H", "note": "The step is H in the O vacancy + H on a nearby anion → the vacancy + H₂, in a cell of charge +2. In HSE06 and r²SCAN the end's H₂ is stretched, so it is bound to the site and not free. In HSE06 and r²SCAN the program warned that the band's barrier is doubtful. In HSE06 the end lies under 0.03 eV below the top, and so is hardly a minimum. In HSE06 the top wasn't confirmed as a saddle point of first order. In r²SCAN the end reacted as it relaxed, so it was relaxed again with Ga17–H261, Ga9–H261 and In25–H261 held apart, at about a learned potential's distance. It is no minimum, and energies that count from it depend on that distance. In r²SCAN no point of the path is higher than its end, which stands for the top.", "HSE06": 1.24, "HISS": 1.33, "r²SCAN": 1.16}], "agreement": {"margin": 0.05, "all methods": {"on_each_member's_sign": {"agree": 2, "disagree": 0, "too_close_to_tell": 1}, "on_each_pair's_order": {"agree": 3, "disagree": 0}}, "HISS against HSE06": {"on_each_member's_sign": {"agree": 2, "disagree": 0, "too_close_to_tell": 1}, "on_each_pair's_order": {"agree": 3, "disagree": 0}, "mean_difference": -0.0133, "mean_absolute_difference_as_percent_of_the_mean_size": 18.6, "mean_absolute_difference_in_changes_between_members_as_percent_of_their_mean_size": 15.5}, "r²SCAN against HSE06": {"on_each_member's_sign": {"agree": 2, "disagree": 0, "too_close_to_tell": 1}, "on_each_pair's_order": {"agree": 3, "disagree": 0}, "mean_difference": 0.01, "mean_absolute_difference_as_percent_of_the_mean_size": 10.4, "mean_absolute_difference_in_changes_between_members_as_percent_of_their_mean_size": 9.4}}}]}